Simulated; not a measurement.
{"material": "amorphous Dy₂Zn₂O₅ on GaN", "family": "amorphous insulators on GaN and silicon carbide", "design": {"channel": "GaN", "host": "Zn", "guest": "Dy", "share": 0.5, "nitrogen": 0}, "what": "one periodic stack of amorphous Dy₂Zn₂O₅ and GaN(0001), with two interfaces", "formula": "Dy26Ga120Zn26H18N120O74", "method": "Quenched from the melt with the learned potential PET-MAD, and partly relaxed in r²SCAN (our DFT code) with the channel's inner planes held. The barriers use this stack's line-up, HSE06 edges for the channel, and dielectric-dependent PBE0 edges for the vibrating glass. The channel is two mirrored halves, whose backs are capped with hydrogen and face each other across a gap.", "check_against_measurements": {"summary": "Barriers for holes were compared with 18 photoemission values from three groups, mostly of simple oxides on GaN. A change of insulator within one group's values was 0.63 eV off, against 1.03 eV for predicting no change, but among the metal oxides alone it was hardly better than predicting no change. Barriers for electrons failed the same check (1.6 eV off, no better than no change), and oxynitrides, the interface's own dipole and the other properties are unchecked.", "properties": {"barrier for holes": {"bar": "missed, with an error in a change of 0.63 eV, where 0.5 was allowed and predicting no change gives 1.03", "least_change_taken_as_resolved": "0.65 eV"}}, "failed": {"barrier for electrons": "an error in a change of 1.63 eV, against a bar of 0.50 and 1.60 for predicting no change"}}, "known_limit": "Against 12 measured cases on GaN and SiC, ten of this method's conduction edges were within about 0.8 eV, as often high as low. MgO's was about 3 eV too low, and that of an oxide of Al and Ti 1.5 eV too high. So a change in the barrier for electrons between insulators was no better than predicting none. Where our DFT code holds a lanthanide's 4f shell in the core, it uses pslibrary's PAW files with an added f projector. That projector was set by agreement with VASP, so a repeat in VASP isn't wholly independent.", "caveats": ["The learned potential treated Dy as Y. DFT has Dy with its 4f shell in the core, so the edges leave out any 4f levels.", "By our own rule, a cell is partly crystallised if its cations' strongest Bragg peak is over half a perfect crystal's. Glassy ones have 0.15 to 0.4 of it, and some lie between.", "The hybrid's gaps of these glasses can miss those of real films by about 2 eV either way. Silica's is 9.9 eV against a measured 8.9 (Afanas'ev and Stesmans, 2000), and MgO's barriers on GaN are 2.3 eV for holes and 0.1 for electrons, against a measured 1.2 and 2.8 (Supardan and colleagues, 2019)."], "against_photoemission": "This very pair wasn't compared. In the check's ZnO on GaN, the barrier for holes is 0.71 eV below one group's measured value. This design may miss by another amount.", "quench_ps": 13.8, "partly_crystallised": false, "strongest_bragg_peak_of_the_cations": 0.241, "barriers_ev": {"electrons": 0.548, "holes": 0.659}, "r2scan_gap_at_one_k_point_ev": 1.186, "largest_force_left_ev_angstrom": 0.053, "structure_from_learned_potential": {"lattice_angstrom": [[9.567, 5.524, 0.0], [-9.567, 5.524, 0.0], [0.0, 0.0, 47.323]], "sites_fractional": [["Ga", 0.9983, 0.5004, 0.5853], ["Ga", 0.1624, 0.8331, 0.5921], ["Ga", 0.0005, 0.9996, 0.5929], ["Ga", 0.1632, 0.3308, 0.5906], ["Ga", 0.3324, 0.6691, 0.5901], ["Ga", 0.3307, 0.1659, 0.592], ["Ga", 0.4922, 0.5003, 0.5923], ["Ga", 0.6615, 0.8321, 0.5928], ["Ga", 0.4916, 0.997, 0.5935], ["Ga", 0.6639, 0.3309, 0.5937], ["Ga", 0.8249, 0.6663, 0.5947], ["Ga", 0.8299, 0.166, 0.5917], ["N", 0.1632, 0.6677, 0.5779], ["N", 0.3292, 0.9994, 0.5787], ["N", 0.1648, 0.1644, 0.5784], ["N", 0.3283, 0.4993, 0.5777], ["N", 0.4996, 0.8373, 0.5785], ["N", 0.4993, 0.3345, 0.5799], ["N", 0.6613, 0.6653, 0.5794], ["N", 0.832, 0.9985, 0.5795], ["N", 0.6604, 0.1646, 0.5796], ["N", 0.8293, 0.5002, 0.5804], ["N", 0.9923, 0.8289, 0.5796], ["N", 0.9961, 0.3328, 0.578], ["Ga", 0.1679, 0.6685, 0.5366], ["Ga", 0.3335, 0.0002, 0.5378], ["Ga", 0.1664, 0.1656, 0.5375], ["Ga", 0.3333, 0.4999, 0.5372], ["Ga", 0.5011, 0.8349, 0.5377], ["Ga", 0.4998, 0.3335, 0.5383], ["Ga", 0.666, 0.6668, 0.5382], ["Ga", 0.8332, 0.9992, 0.5382], ["Ga", 0.6652, 0.166, 0.5383], ["Ga", 0.8307, 0.5002, 0.5376], ["Ga", 0.9986, 0.8328, 0.5383], ["Ga", 0.9996, 0.3317, 0.5367], ["N", 0.0, 0.5, 0.5245], ["N", 0.1667, 0.8333, 0.5245], ["N", 0.0, 0.0, 0.5245], ["N", 0.1667, 0.3333, 0.5245], ["N", 0.3333, 0.6667, 0.5245], ["N", 0.3333, 0.1667, 0.5245], ["N", 0.5, 0.5, 0.5245], ["N", 0.6667, 0.8333, 0.5245], ["N", 0.5, 0.0, 0.5245], ["N", 0.6667, 0.3333, 0.5245], ["N", 0.8333, 0.6667, 0.5245], ["N", 0.8333, 0.1667, 0.5245], ["Ga", 0.0, 0.5, 0.4831], ["Ga", 0.1667, 0.8333, 0.4831], ["Ga", 0.0, 0.0, 0.4831], ["Ga", 0.1667, 0.3333, 0.4831], ["Ga", 0.3333, 0.6667, 0.4831], ["Ga", 0.3333, 0.1667, 0.4831], ["Ga", 0.5, 0.5, 0.4831], ["Ga", 0.6667, 0.8333, 0.4831], ["Ga", 0.5, 0.0, 0.4831], ["Ga", 0.6667, 0.3333, 0.4831], ["Ga", 0.8333, 0.6667, 0.4831], ["Ga", 0.8333, 0.1667, 0.4831], ["N", 0.1667, 0.6667, 0.4696], ["N", 0.3333, 1.0, 0.4696], ["N", 0.1667, 0.1667, 0.4696], ["N", 0.3333, 0.5, 0.4696], ["N", 0.5, 0.8333, 0.4696], ["N", 0.5, 0.3333, 0.4696], ["N", 0.6667, 0.6667, 0.4696], ["N", 0.8333, 1.0, 0.4696], ["N", 0.6667, 0.1667, 0.4696], ["N", 0.8333, 0.5, 0.4696], ["N", 0.0, 0.8333, 0.4696], ["N", 1.0, 0.3333, 0.4696], ["Ga", 0.1667, 0.6667, 0.4283], ["Ga", 0.3333, 1.0, 0.4283], ["Ga", 0.1667, 0.1667, 0.4283], ["Ga", 0.3333, 0.5, 0.4283], ["Ga", 0.5, 0.8333, 0.4283], ["Ga", 0.5, 0.3333, 0.4283], ["Ga", 0.6667, 0.6667, 0.4283], ["Ga", 0.8333, 1.0, 0.4283], ["Ga", 0.6667, 0.1667, 0.4283], ["Ga", 0.8333, 0.5, 0.4283], ["Ga", 0.0, 0.8333, 0.4283], ["Ga", 1.0, 0.3333, 0.4283], ["N", 0.0, 0.5, 0.4147], ["N", 0.1667, 0.8333, 0.4147], ["N", 0.0, 0.0, 0.4147], ["N", 0.1667, 0.3333, 0.4147], ["N", 0.3333, 0.6667, 0.4147], ["N", 0.3333, 0.1667, 0.4147], ["N", 0.5, 0.5, 0.4147], ["N", 0.6667, 0.8333, 0.4147], ["N", 0.5, 0.0, 0.4147], ["N", 0.6667, 0.3333, 0.4147], ["N", 0.8333, 0.6667, 0.4147], ["N", 0.8333, 0.1667, 0.4147], ["Ga", 0.0, 0.5, 0.3734], ["Ga", 0.1667, 0.8333, 0.3734], ["Ga", 0.0, 0.0, 0.3734], ["Ga", 0.1667, 0.3333, 0.3734], ["Ga", 0.3333, 0.6667, 0.3734], ["Ga", 0.3333, 0.1667, 0.3734], ["Ga", 0.5, 0.5, 0.3734], ["Ga", 0.6667, 0.8333, 0.3734], ["Ga", 0.5, 0.0, 0.3734], ["Ga", 0.6667, 0.3333, 0.3734], ["Ga", 0.8333, 0.6667, 0.3734], ["Ga", 0.8333, 0.1667, 0.3734], ["N", 0.1667, 0.6667, 0.3598], ["N", 0.3333, 1.0, 0.3598], ["N", 0.1667, 0.1667, 0.3598], ["N", 0.3333, 0.5, 0.3598], ["N", 0.5, 0.8333, 0.3598], ["N", 0.5, 0.3333, 0.3598], ["N", 0.6667, 0.6667, 0.3598], ["N", 0.8333, 1.0, 0.3598], ["N", 0.6667, 0.1667, 0.3598], ["N", 0.8333, 0.5, 0.3598], ["N", 0.0, 0.8333, 0.3598], ["N", 1.0, 0.3333, 0.3598], ["H", 0.3333, 1.0, 0.3383], ["H", 0.1667, 0.1667, 0.3383], ["H", 0.3333, 0.5, 0.3383], ["H", 0.5, 0.8333, 0.3383], ["H", 0.6667, 0.6667, 0.3383], ["H", 0.6667, 0.1667, 0.3383], ["H", 0.8333, 0.5, 0.3383], ["H", 0.0, 0.8333, 0.3383], ["H", 1.0, 0.3333, 0.3383], ["Ga", 0.0057, 0.5032, 0.9982], ["Ga", 0.1695, 0.8356, 0.9999], ["Ga", 0.0011, 0.9997, 0.9996], ["Ga", 0.1687, 0.3366, 0.0007], ["Ga", 0.3333, 0.6685, 0.0], ["Ga", 0.3288, 0.1668, 0.9985], ["Ga", 0.5004, 0.505, 0.9991], ["Ga", 0.6652, 0.8358, 0.0017], ["Ga", 0.5025, 0.0065, 0.0007], ["Ga", 0.6699, 0.335, 0.9984], ["Ga", 0.8393, 0.6694, 0.997], ["Ga", 0.8361, 0.1697, 0.0015], ["N", 0.1677, 0.6683, 0.0136], ["N", 0.3337, 0.0049, 0.0135], ["N", 0.1658, 0.1674, 0.0135], ["N", 0.3359, 0.5033, 0.0138], ["N", 0.4994, 0.8362, 0.014], ["N", 0.4997, 0.3346, 0.0114], ["N", 0.6709, 0.669, 0.0124], ["N", 0.8345, 0.0005, 0.0139], ["N", 0.6696, 0.1712, 0.014], ["N", 0.8364, 0.5025, 0.0119], ["N", 0.0009, 0.834, 0.0131], ["N", 0.0029, 0.3376, 0.0138], ["Ga", 0.1665, 0.6665, 0.0545], ["Ga", 0.3331, 0.0008, 0.0546], ["Ga", 0.1668, 0.1665, 0.0547], ["Ga", 0.334, 0.5007, 0.0548], ["Ga", 0.4995, 0.8335, 0.055], ["Ga", 0.4999, 0.3331, 0.0538], ["Ga", 0.6679, 0.6666, 0.0542], ["Ga", 0.834, 0.0002, 0.055], ["Ga", 0.667, 0.1676, 0.0549], ["Ga", 0.8341, 0.5006, 0.0537], ["Ga", 0.9997, 0.833, 0.0543], ["Ga", 0.0007, 0.3347, 0.0548], ["N", 0.0, 0.5, 0.0684], ["N", 0.1667, 0.8333, 0.0684], ["N", 0.0, 0.0, 0.0684], ["N", 0.1667, 0.3333, 0.0684], ["N", 0.3333, 0.6667, 0.0684], ["N", 0.3333, 0.1667, 0.0684], ["N", 0.5, 0.5, 0.0684], ["N", 0.6667, 0.8333, 0.0684], ["N", 0.5, 0.0, 0.0684], ["N", 0.6667, 0.3333, 0.0684], ["N", 0.8333, 0.6667, 0.0684], ["N", 0.8333, 0.1667, 0.0684], ["Ga", 0.0, 0.5, 0.1098], ["Ga", 0.1667, 0.8333, 0.1098], ["Ga", 0.0, 0.0, 0.1098], ["Ga", 0.1667, 0.3333, 0.1098], ["Ga", 0.3333, 0.6667, 0.1098], ["Ga", 0.3333, 0.1667, 0.1098], ["Ga", 0.5, 0.5, 0.1098], ["Ga", 0.6667, 0.8333, 0.1098], ["Ga", 0.5, 0.0, 0.1098], ["Ga", 0.6667, 0.3333, 0.1098], ["Ga", 0.8333, 0.6667, 0.1098], ["Ga", 0.8333, 0.1667, 0.1098], ["N", 0.1667, 0.6667, 0.1233], ["N", 0.3333, 1.0, 0.1233], ["N", 0.1667, 0.1667, 0.1233], ["N", 0.3333, 0.5, 0.1233], ["N", 0.5, 0.8333, 0.1233], ["N", 0.5, 0.3333, 0.1233], ["N", 0.6667, 0.6667, 0.1233], ["N", 0.8333, 1.0, 0.1233], ["N", 0.6667, 0.1667, 0.1233], ["N", 0.8333, 0.5, 0.1233], ["N", 0.0, 0.8333, 0.1233], ["N", 1.0, 0.3333, 0.1233], ["Ga", 0.1667, 0.6667, 0.1646], ["Ga", 0.3333, 1.0, 0.1646], ["Ga", 0.1667, 0.1667, 0.1646], ["Ga", 0.3333, 0.5, 0.1646], ["Ga", 0.5, 0.8333, 0.1646], ["Ga", 0.5, 0.3333, 0.1646], ["Ga", 0.6667, 0.6667, 0.1646], ["Ga", 0.8333, 1.0, 0.1646], ["Ga", 0.6667, 0.1667, 0.1646], ["Ga", 0.8333, 0.5, 0.1646], ["Ga", 0.0, 0.8333, 0.1646], ["Ga", 1.0, 0.3333, 0.1646], ["N", 0.0, 0.5, 0.1782], ["N", 0.1667, 0.8333, 0.1782], ["N", 0.0, 0.0, 0.1782], ["N", 0.1667, 0.3333, 0.1782], ["N", 0.3333, 0.6667, 0.1782], ["N", 0.3333, 0.1667, 0.1782], ["N", 0.5, 0.5, 0.1782], ["N", 0.6667, 0.8333, 0.1782], ["N", 0.5, 0.0, 0.1782], ["N", 0.6667, 0.3333, 0.1782], ["N", 0.8333, 0.6667, 0.1782], ["N", 0.8333, 0.1667, 0.1782], ["Ga", 0.0, 0.5, 0.2195], ["Ga", 0.1667, 0.8333, 0.2195], ["Ga", 0.0, 0.0, 0.2195], ["Ga", 0.1667, 0.3333, 0.2195], ["Ga", 0.3333, 0.6667, 0.2195], ["Ga", 0.3333, 0.1667, 0.2195], ["Ga", 0.5, 0.5, 0.2195], ["Ga", 0.6667, 0.8333, 0.2195], ["Ga", 0.5, 0.0, 0.2195], ["Ga", 0.6667, 0.3333, 0.2195], ["Ga", 0.8333, 0.6667, 0.2195], ["Ga", 0.8333, 0.1667, 0.2195], ["N", 0.1667, 0.6667, 0.2331], ["N", 0.3333, 1.0, 0.2331], ["N", 0.1667, 0.1667, 0.2331], ["N", 0.3333, 0.5, 0.2331], ["N", 0.5, 0.8333, 0.2331], ["N", 0.5, 0.3333, 0.2331], ["N", 0.6667, 0.6667, 0.2331], ["N", 0.8333, 1.0, 0.2331], ["N", 0.6667, 0.1667, 0.2331], ["N", 0.8333, 0.5, 0.2331], ["N", 0.0, 0.8333, 0.2331], ["N", 1.0, 0.3333, 0.2331], ["H", 0.3333, 1.0, 0.2546], ["H", 0.1667, 0.1667, 0.2546], ["H", 0.3333, 0.5, 0.2546], ["H", 0.5, 0.8333, 0.2546], ["H", 0.6667, 0.6667, 0.2546], ["H", 0.6667, 0.1667, 0.2546], ["H", 0.8333, 0.5, 0.2546], ["H", 0.0, 0.8333, 0.2546], ["H", 1.0, 0.3333, 0.2546], ["Dy", 0.6764, 0.6846, 0.936], ["Dy", 0.0353, 0.4618, 0.8667], ["O", 0.8457, 0.1707, 0.9628], ["O", 0.8795, 0.0564, 0.7289], ["O", 0.1376, 0.9153, 0.8117], ["O", 0.6851, 0.4522, 0.7809], ["O", 0.5091, 0.5195, 0.9595], ["O", 0.5928, 0.4514, 0.6779], ["Zn", 0.2916, 0.783, 0.8842], ["O", 0.1042, 0.9416, 0.744], ["Dy", 0.1539, 0.5786, 0.7636], ["Dy", 0.5057, 0.3431, 0.9376], ["O", 0.5356, 0.7054, 0.9038], ["Zn", 0.9002, 0.1712, 0.8884], ["O", 0.446, 0.1441, 0.7853], ["O", 0.8029, 0.6558, 0.6339], ["Zn", 0.3701, 0.5178, 0.8259], ["O", 0.0171, 0.5059, 0.9588], ["O", 0.4731, 0.1018, 0.722], ["O", 0.4998, 0.009, 0.9623], ["Zn", 0.6325, 0.6387, 0.6544], ["Dy", 0.8383, 0.5523, 0.8142], ["O", 0.8383, 0.9815, 0.9074], ["O", 0.6432, 0.0037, 0.7933], ["O", 0.2782, 0.5668, 0.68], ["O", 0.6034, 0.825, 0.7426], ["O", 0.5332, 0.5477, 0.8459], ["Zn", 0.1208, 0.5845, 0.6889], ["O", 0.219, 0.2441, 0.6875], ["O", 0.7256, 0.1638, 0.9003], ["O", 0.3217, 0.8023, 0.7793], ["Dy", 0.3963, 0.4483, 0.7021], ["O", 0.2931, 0.3223, 0.802], ["O", 0.1052, 0.0864, 0.867], ["O", 0.8966, 0.8942, 0.6852], ["O", 0.8504, 0.6775, 0.9571], ["Zn", 0.7711, 0.4799, 0.6625], ["Dy", 0.6032, 0.2231, 0.8722], ["O", 0.1527, 0.3214, 0.6287], ["O", 0.6606, 0.322, 0.6336], ["Zn", 0.659, 0.1525, 0.6475], ["Zn", 0.1698, 0.1794, 0.6492], ["O", 0.5696, 0.6986, 0.6881], ["O", 0.4386, 0.1787, 0.9043], ["O", 0.3272, 0.3604, 0.9053], ["O", 0.4462, 0.6165, 0.7894], ["Zn", 0.7956, 0.5574, 0.8805], ["O", 0.1864, 0.603, 0.8981], ["O", 0.4077, 0.8461, 0.7036], ["Dy", 0.3354, 0.9927, 0.9346], ["O", 0.7426, 0.2268, 0.7445], ["O", 0.6552, 0.8266, 0.6322], ["O", 0.4396, 0.8966, 0.9097], ["Dy", 0.826, 0.9994, 0.6544], ["O", 0.8111, 0.7229, 0.741], ["Zn", 0.2996, 0.4159, 0.7678], ["Zn", 0.1631, 0.7494, 0.8102], ["O", 0.6383, 0.5089, 0.9053], ["Zn", 0.8986, 0.9208, 0.8753], ["Dy", 0.1363, 0.9023, 0.8581], ["Dy", 0.0982, 0.2199, 0.83], ["O", 0.7846, 0.7208, 0.8029], ["O", 0.0108, 0.0047, 0.6322], ["Dy", 0.8443, 0.3245, 0.9355], ["O", 0.1134, 0.67, 0.7243], ["O", 0.1619, 0.8369, 0.63], ["O", 0.9566, 0.0687, 0.7975], ["Dy", 0.5728, 0.2757, 0.7523], ["Zn", 0.4881, 0.5288, 0.8852], ["O", 0.4689, 0.493, 0.6312], ["Zn", 0.3153, 0.2156, 0.8794], ["Zn", 0.9629, 0.6914, 0.7402], ["O", 0.3142, 0.1657, 0.9579], ["O", 0.1742, 0.8363, 0.9615], ["Zn", 0.8275, 0.0048, 0.949], ["O", 0.1918, 0.9496, 0.6854], ["O", 0.1628, 0.8598, 0.902], ["Dy", 0.9779, 0.8938, 0.784], ["Dy", 0.4424, 0.9933, 0.8148], ["O", 0.0039, 0.6514, 0.7779], ["Zn", 0.2815, 0.4954, 0.6436], ["Dy", 0.4662, 0.8029, 0.662], ["Dy", 0.0272, 0.6783, 0.9331], ["O", 0.6656, 0.0282, 0.6762], ["O", 0.5886, 0.0449, 0.8499], ["Dy", 0.0021, 0.7945, 0.6605], ["O", 0.6748, 0.3355, 0.959], ["O", 0.0379, 0.5886, 0.8318], ["Dy", 0.6264, 0.6018, 0.7692], ["O", 0.4759, 0.9947, 0.6333], ["O", 0.1968, 0.435, 0.8443], ["Zn", 0.396, 0.2393, 0.8115], ["O", 0.3314, 0.6749, 0.6277], ["O", 0.293, 0.8382, 0.8454], ["O", 0.0411, 0.3102, 0.9111], ["O", 0.468, 0.4131, 0.7422], ["Dy", 0.2547, 0.5105, 0.9296], ["O", 0.0795, 0.3606, 0.7714], ["O", 0.3904, 0.1573, 0.8471], ["O", 0.9959, 0.0055, 0.9603], ["Zn", 0.7524, 0.0528, 0.8289], ["Dy", 0.278, 0.9154, 0.7271], ["Zn", 0.3103, 0.9942, 0.6514], ["Dy", 0.8804, 0.1709, 0.7674], ["Zn", 0.6997, 0.718, 0.8391], ["O", 0.8261, 0.1671, 0.6298], ["Dy", 0.129, 0.1819, 0.9344], ["O", 0.7435, 0.4152, 0.8503], ["O", 0.9116, 0.2183, 0.8481], ["Zn", 0.4873, 0.8412, 0.9474], ["Zn", 0.4875, 0.3313, 0.6477], ["Zn", 0.5174, 0.8126, 0.7815], ["Zn", 0.4297, 0.7078, 0.723], ["Dy", 0.621, 0.927, 0.8875], ["O", 0.8924, 0.7492, 0.8621], ["O", 0.3389, 0.6709, 0.9611], ["O", 0.9031, 0.4975, 0.9024], ["O", 0.1838, 0.345, 0.9621], ["Dy", 0.6285, 0.0324, 0.7209], ["O", 0.9626, 0.5808, 0.671], ["O", 0.6583, 0.8432, 0.9614], ["O", 0.2971, 0.5289, 0.7356], ["Dy", 0.0674, 0.0549, 0.7118], ["O", 0.332, 0.1674, 0.6319], ["O", 0.7412, 0.8988, 0.8511], ["Zn", 0.7513, 0.8254, 0.7171]]}, "structure_after_r2scan": {"lattice_angstrom": [[9.567, 5.524, 0.0], [-9.567, 5.524, 0.0], [0.0, 0.0, 47.323]], "sites_fractional": [["Ga", 0.9992, 0.4988, 0.5859], ["Ga", 0.1628, 0.8308, 0.593], ["Ga", 0.0013, 0.9974, 0.5939], ["Ga", 0.1634, 0.3283, 0.5915], ["Ga", 0.3325, 0.6666, 0.5911], ["Ga", 0.3319, 0.1634, 0.5928], ["Ga", 0.492, 0.4973, 0.5931], ["Ga", 0.6618, 0.8295, 0.5937], ["Ga", 0.4923, 0.9942, 0.5945], ["Ga", 0.6656, 0.3285, 0.5944], ["Ga", 0.8261, 0.6647, 0.5954], ["Ga", 0.8313, 0.1634, 0.5927], ["N", 0.1643, 0.6662, 0.5783], ["N", 0.3303, 0.997, 0.5793], ["N", 0.1658, 0.1623, 0.579], ["N", 0.3283, 0.497, 0.5782], ["N", 0.5, 0.8348, 0.5791], ["N", 0.5004, 0.3321, 0.5804], ["N", 0.6616, 0.6629, 0.58], ["N", 0.8327, 0.9959, 0.5801], ["N", 0.6617, 0.162, 0.5801], ["N", 0.83, 0.4986, 0.5807], ["N", 0.9934, 0.8275, 0.58], ["N", 0.9966, 0.3306, 0.5785], ["Ga", 0.1681, 0.6685, 0.537], ["Ga", 0.3336, 1.0, 0.5382], ["Ga", 0.1665, 0.1653, 0.538], ["Ga", 0.3332, 0.4997, 0.5376], ["Ga", 0.5011, 0.8348, 0.5381], ["Ga", 0.4999, 0.3332, 0.5386], ["Ga", 0.666, 0.6665, 0.5386], ["Ga", 0.8334, 0.9988, 0.5386], ["Ga", 0.6653, 0.1655, 0.5387], ["Ga", 0.8308, 0.5002, 0.5379], ["Ga", 0.9987, 0.8327, 0.5387], ["Ga", 0.9997, 0.3314, 0.537], ["N", 0.0, 0.5, 0.5245], ["N", 0.1667, 0.8333, 0.5245], ["N", 0.0, 0.0, 0.5245], ["N", 0.1667, 0.3333, 0.5245], ["N", 0.3333, 0.6667, 0.5245], ["N", 0.3333, 0.1667, 0.5245], ["N", 0.5, 0.5, 0.5245], ["N", 0.6667, 0.8333, 0.5245], ["N", 0.5, 0.0, 0.5245], ["N", 0.6667, 0.3333, 0.5245], ["N", 0.8333, 0.6667, 0.5245], ["N", 0.8333, 0.1667, 0.5245], ["Ga", 0.0, 0.5, 0.4831], ["Ga", 0.1667, 0.8333, 0.4831], ["Ga", 0.0, 0.0, 0.4831], ["Ga", 0.1667, 0.3333, 0.4831], ["Ga", 0.3333, 0.6667, 0.4831], ["Ga", 0.3333, 0.1667, 0.4831], ["Ga", 0.5, 0.5, 0.4831], ["Ga", 0.6667, 0.8333, 0.4831], ["Ga", 0.5, 0.0, 0.4831], ["Ga", 0.6667, 0.3333, 0.4831], ["Ga", 0.8333, 0.6667, 0.4831], ["Ga", 0.8333, 0.1667, 0.4831], ["N", 0.1667, 0.6667, 0.4696], ["N", 0.3333, 1.0, 0.4696], ["N", 0.1667, 0.1667, 0.4696], ["N", 0.3333, 0.5, 0.4696], ["N", 0.5, 0.8333, 0.4696], ["N", 0.5, 0.3333, 0.4696], ["N", 0.6667, 0.6667, 0.4696], ["N", 0.8333, 1.0, 0.4696], ["N", 0.6667, 0.1667, 0.4696], ["N", 0.8333, 0.5, 0.4696], ["N", 0.0, 0.8333, 0.4696], ["N", 1.0, 0.3333, 0.4696], ["Ga", 0.1667, 0.6667, 0.4283], ["Ga", 0.3333, 1.0, 0.4283], ["Ga", 0.1667, 0.1667, 0.4283], ["Ga", 0.3333, 0.5, 0.4283], ["Ga", 0.5, 0.8333, 0.4283], ["Ga", 0.5, 0.3333, 0.4283], ["Ga", 0.6667, 0.6667, 0.4283], ["Ga", 0.8333, 1.0, 0.4283], ["Ga", 0.6667, 0.1667, 0.4283], ["Ga", 0.8333, 0.5, 0.4283], ["Ga", 0.0, 0.8333, 0.4283], ["Ga", 1.0, 0.3333, 0.4283], ["N", 0.0, 0.5, 0.4147], ["N", 0.1667, 0.8333, 0.4147], ["N", 0.0, 0.0, 0.4147], ["N", 0.1667, 0.3333, 0.4147], ["N", 0.3333, 0.6667, 0.4147], ["N", 0.3333, 0.1667, 0.4147], ["N", 0.5, 0.5, 0.4147], ["N", 0.6667, 0.8333, 0.4147], ["N", 0.5, 0.0, 0.4147], ["N", 0.6667, 0.3333, 0.4147], ["N", 0.8333, 0.6667, 0.4147], ["N", 0.8333, 0.1667, 0.4147], ["Ga", 0.0, 0.5, 0.3734], ["Ga", 0.1667, 0.8333, 0.3734], ["Ga", 0.0, 0.0, 0.3734], ["Ga", 0.1667, 0.3333, 0.3734], ["Ga", 0.3333, 0.6667, 0.3734], ["Ga", 0.3333, 0.1667, 0.3734], ["Ga", 0.5, 0.5, 0.3734], ["Ga", 0.6667, 0.8333, 0.3734], ["Ga", 0.5, 0.0, 0.3734], ["Ga", 0.6667, 0.3333, 0.3734], ["Ga", 0.8333, 0.6667, 0.3734], ["Ga", 0.8333, 0.1667, 0.3734], ["N", 0.1667, 0.6667, 0.3598], ["N", 0.3333, 1.0, 0.3598], ["N", 0.1667, 0.1667, 0.3598], ["N", 0.3333, 0.5, 0.3598], ["N", 0.5, 0.8333, 0.3598], ["N", 0.5, 0.3333, 0.3598], ["N", 0.6667, 0.6667, 0.3598], ["N", 0.8333, 1.0, 0.3598], ["N", 0.6667, 0.1667, 0.3598], ["N", 0.8333, 0.5, 0.3598], ["N", 0.0, 0.8333, 0.3598], ["N", 1.0, 0.3333, 0.3598], ["H", 0.3333, 1.0, 0.3383], ["H", 0.1667, 0.1667, 0.3383], ["H", 0.3333, 0.5, 0.3383], ["H", 0.5, 0.8333, 0.3383], ["H", 0.6667, 0.6667, 0.3383], ["H", 0.6667, 0.1667, 0.3383], ["H", 0.8333, 0.5, 0.3383], ["H", 0.0, 0.8333, 0.3383], ["H", 1.0, 0.3333, 0.3383], ["Ga", 0.0058, 0.5034, 0.9995], ["Ga", 0.1711, 0.8358, 0.0003], ["Ga", 0.0039, 0.0016, 0.9997], ["Ga", 0.172, 0.3389, 0.0], ["Ga", 0.3342, 0.6683, 0.0002], ["Ga", 0.3315, 0.1673, 0.9985], ["Ga", 0.5026, 0.5058, 0.9988], ["Ga", 0.667, 0.8358, 0.0018], ["Ga", 0.5034, 0.0061, 0.0011], ["Ga", 0.6723, 0.3356, 0.9989], ["Ga", 0.8406, 0.6702, 0.9974], ["Ga", 0.8378, 0.169, 0.0023], ["N", 0.1695, 0.6689, 0.014], ["N", 0.3351, 0.0052, 0.0138], ["N", 0.1689, 0.1698, 0.0133], ["N", 0.3386, 0.5043, 0.0138], ["N", 0.501, 0.8362, 0.0141], ["N", 0.5019, 0.3357, 0.0115], ["N", 0.6723, 0.6693, 0.0125], ["N", 0.8362, 0.9999, 0.0142], ["N", 0.6709, 0.1711, 0.0143], ["N", 0.8372, 0.5036, 0.0127], ["N", 0.0028, 0.8351, 0.0131], ["N", 0.0057, 0.3379, 0.014], ["Ga", 0.1669, 0.6668, 0.0548], ["Ga", 0.3332, 0.0009, 0.0547], ["Ga", 0.1672, 0.1671, 0.0544], ["Ga", 0.3342, 0.5006, 0.0547], ["Ga", 0.4996, 0.8335, 0.055], ["Ga", 0.5, 0.3334, 0.0537], ["Ga", 0.6679, 0.6665, 0.0542], ["Ga", 0.8341, 0.9998, 0.0551], ["Ga", 0.667, 0.1676, 0.055], ["Ga", 0.834, 0.5008, 0.054], ["Ga", 0.9999, 0.8331, 0.0543], ["Ga", 0.0015, 0.3348, 0.0548], ["N", 0.0, 0.5, 0.0684], ["N", 0.1667, 0.8333, 0.0684], ["N", 0.0, 0.0, 0.0684], ["N", 0.1667, 0.3333, 0.0684], ["N", 0.3333, 0.6667, 0.0684], ["N", 0.3333, 0.1667, 0.0684], ["N", 0.5, 0.5, 0.0684], ["N", 0.6667, 0.8333, 0.0684], ["N", 0.5, 0.0, 0.0684], ["N", 0.6667, 0.3333, 0.0684], ["N", 0.8333, 0.6667, 0.0684], ["N", 0.8333, 0.1667, 0.0684], ["Ga", 0.0, 0.5, 0.1098], ["Ga", 0.1667, 0.8333, 0.1098], ["Ga", 0.0, 0.0, 0.1098], ["Ga", 0.1667, 0.3333, 0.1098], ["Ga", 0.3333, 0.6667, 0.1098], ["Ga", 0.3333, 0.1667, 0.1098], ["Ga", 0.5, 0.5, 0.1098], ["Ga", 0.6667, 0.8333, 0.1098], ["Ga", 0.5, 0.0, 0.1098], ["Ga", 0.6667, 0.3333, 0.1098], ["Ga", 0.8333, 0.6667, 0.1098], ["Ga", 0.8333, 0.1667, 0.1098], ["N", 0.1667, 0.6667, 0.1233], ["N", 0.3333, 1.0, 0.1233], ["N", 0.1667, 0.1667, 0.1233], ["N", 0.3333, 0.5, 0.1233], ["N", 0.5, 0.8333, 0.1233], ["N", 0.5, 0.3333, 0.1233], ["N", 0.6667, 0.6667, 0.1233], ["N", 0.8333, 1.0, 0.1233], ["N", 0.6667, 0.1667, 0.1233], ["N", 0.8333, 0.5, 0.1233], ["N", 0.0, 0.8333, 0.1233], ["N", 1.0, 0.3333, 0.1233], ["Ga", 0.1667, 0.6667, 0.1646], ["Ga", 0.3333, 1.0, 0.1646], ["Ga", 0.1667, 0.1667, 0.1646], ["Ga", 0.3333, 0.5, 0.1646], ["Ga", 0.5, 0.8333, 0.1646], ["Ga", 0.5, 0.3333, 0.1646], ["Ga", 0.6667, 0.6667, 0.1646], ["Ga", 0.8333, 1.0, 0.1646], ["Ga", 0.6667, 0.1667, 0.1646], ["Ga", 0.8333, 0.5, 0.1646], ["Ga", 0.0, 0.8333, 0.1646], ["Ga", 1.0, 0.3333, 0.1646], ["N", 0.0, 0.5, 0.1782], ["N", 0.1667, 0.8333, 0.1782], ["N", 0.0, 0.0, 0.1782], ["N", 0.1667, 0.3333, 0.1782], ["N", 0.3333, 0.6667, 0.1782], ["N", 0.3333, 0.1667, 0.1782], ["N", 0.5, 0.5, 0.1782], ["N", 0.6667, 0.8333, 0.1782], ["N", 0.5, 0.0, 0.1782], ["N", 0.6667, 0.3333, 0.1782], ["N", 0.8333, 0.6667, 0.1782], ["N", 0.8333, 0.1667, 0.1782], ["Ga", 0.0, 0.5, 0.2195], ["Ga", 0.1667, 0.8333, 0.2195], ["Ga", 0.0, 0.0, 0.2195], ["Ga", 0.1667, 0.3333, 0.2195], ["Ga", 0.3333, 0.6667, 0.2195], ["Ga", 0.3333, 0.1667, 0.2195], ["Ga", 0.5, 0.5, 0.2195], ["Ga", 0.6667, 0.8333, 0.2195], ["Ga", 0.5, 0.0, 0.2195], ["Ga", 0.6667, 0.3333, 0.2195], ["Ga", 0.8333, 0.6667, 0.2195], ["Ga", 0.8333, 0.1667, 0.2195], ["N", 0.1667, 0.6667, 0.2331], ["N", 0.3333, 1.0, 0.2331], ["N", 0.1667, 0.1667, 0.2331], ["N", 0.3333, 0.5, 0.2331], ["N", 0.5, 0.8333, 0.2331], ["N", 0.5, 0.3333, 0.2331], ["N", 0.6667, 0.6667, 0.2331], ["N", 0.8333, 1.0, 0.2331], ["N", 0.6667, 0.1667, 0.2331], ["N", 0.8333, 0.5, 0.2331], ["N", 0.0, 0.8333, 0.2331], ["N", 1.0, 0.3333, 0.2331], ["H", 0.3333, 1.0, 0.2546], ["H", 0.1667, 0.1667, 0.2546], ["H", 0.3333, 0.5, 0.2546], ["H", 0.5, 0.8333, 0.2546], ["H", 0.6667, 0.6667, 0.2546], ["H", 0.6667, 0.1667, 0.2546], ["H", 0.8333, 0.5, 0.2546], ["H", 0.0, 0.8333, 0.2546], ["H", 1.0, 0.3333, 0.2546], ["Dy", 0.6827, 0.6868, 0.9348], ["Dy", 0.0351, 0.4651, 0.8677], ["O", 0.8492, 0.1677, 0.9641], ["O", 0.931, 0.0392, 0.7411], ["O", 0.1049, 0.891, 0.8109], ["O", 0.653, 0.4364, 0.7898], ["O", 0.5179, 0.5207, 0.9592], ["O", 0.5976, 0.4469, 0.6785], ["Zn", 0.2919, 0.781, 0.884], ["O", 0.1084, 0.9173, 0.7462], ["Dy", 0.1934, 0.5772, 0.7657], ["Dy", 0.5123, 0.3409, 0.9374], ["O", 0.5165, 0.6849, 0.9054], ["Zn", 0.9035, 0.1675, 0.8901], ["O", 0.4477, 0.1449, 0.7843], ["O", 0.8073, 0.6555, 0.6349], ["Zn", 0.3742, 0.5221, 0.8249], ["O", 0.0105, 0.5045, 0.9606], ["O", 0.476, 0.0972, 0.7251], ["O", 0.4978, 0.0057, 0.9628], ["Zn", 0.6323, 0.6331, 0.6541], ["Dy", 0.8507, 0.5664, 0.8161], ["O", 0.83, 0.9637, 0.908], ["O", 0.6539, 0.0174, 0.7939], ["O", 0.2759, 0.5611, 0.6813], ["O", 0.6289, 0.837, 0.7433], ["O", 0.5359, 0.5447, 0.8451], ["Zn", 0.1245, 0.5852, 0.6922], ["O", 0.2309, 0.2417, 0.6879], ["O", 0.7279, 0.1529, 0.9028], ["O", 0.3309, 0.8151, 0.7787], ["Dy", 0.4052, 0.4473, 0.7017], ["O", 0.3151, 0.3292, 0.8043], ["O", 0.1159, 0.0765, 0.8662], ["O", 0.9088, 0.9031, 0.6886], ["O", 0.8526, 0.6786, 0.9576], ["Zn", 0.7768, 0.4797, 0.6632], ["Dy", 0.6238, 0.2296, 0.8733], ["O", 0.1516, 0.3157, 0.6296], ["O", 0.6673, 0.3197, 0.6344], ["Zn", 0.6626, 0.1466, 0.648], ["Zn", 0.174, 0.1762, 0.6497], ["O", 0.5609, 0.686, 0.6871], ["O", 0.4504, 0.175, 0.9043], ["O", 0.3335, 0.3496, 0.9045], ["O", 0.4502, 0.6329, 0.7897], ["Zn", 0.8015, 0.5544, 0.881], ["O", 0.1867, 0.6007, 0.8995], ["O", 0.4157, 0.8423, 0.7063], ["Dy", 0.3361, 0.9892, 0.9341], ["O", 0.7556, 0.2248, 0.7442], ["O", 0.6553, 0.8214, 0.6332], ["O", 0.4404, 0.8904, 0.9102], ["Dy", 0.8266, 0.9902, 0.6555], ["O", 0.8183, 0.7065, 0.7453], ["Zn", 0.3029, 0.3836, 0.7664], ["Zn", 0.1688, 0.7525, 0.8094], ["O", 0.6433, 0.507, 0.9054], ["Zn", 0.9089, 0.9327, 0.8742], ["Dy", 0.1109, 0.8622, 0.8575], ["Dy", 0.1165, 0.2271, 0.832], ["O", 0.7847, 0.724, 0.8028], ["O", 0.0123, 0.9996, 0.6334], ["Dy", 0.8499, 0.3213, 0.9368], ["O", 0.1309, 0.663, 0.7289], ["O", 0.1611, 0.8312, 0.631], ["O", 0.9516, 0.0782, 0.8031], ["Dy", 0.5836, 0.2759, 0.7534], ["Zn", 0.4916, 0.5184, 0.8843], ["O", 0.4684, 0.4864, 0.632], ["Zn", 0.3265, 0.1983, 0.8779], ["Zn", 0.9809, 0.6845, 0.7466], ["O", 0.3217, 0.1662, 0.9582], ["O", 0.1762, 0.8342, 0.962], ["Zn", 0.8328, 0.0045, 0.9487], ["O", 0.1964, 0.9431, 0.6867], ["O", 0.1623, 0.8525, 0.9021], ["Dy", 0.9658, 0.9074, 0.7828], ["Dy", 0.4554, 0.0129, 0.8171], ["O", 0.0118, 0.6051, 0.782], ["Zn", 0.2735, 0.49, 0.645], ["Dy", 0.4645, 0.7962, 0.6635], ["Dy", 0.0289, 0.6739, 0.9339], ["O", 0.6727, 0.0267, 0.6778], ["O", 0.6045, 0.0506, 0.8511], ["Dy", 0.0051, 0.7928, 0.6622], ["O", 0.6786, 0.333, 0.9598], ["O", 0.0449, 0.635, 0.8414], ["Dy", 0.621, 0.5981, 0.7712], ["O", 0.478, 0.9895, 0.6345], ["O", 0.1966, 0.448, 0.842], ["Zn", 0.47, 0.2978, 0.8112], ["O", 0.3301, 0.6699, 0.6288], ["O", 0.3033, 0.8512, 0.8452], ["O", 0.0463, 0.3074, 0.9123], ["O", 0.4718, 0.4019, 0.7428], ["Dy", 0.2848, 0.5218, 0.9277], ["O", 0.1058, 0.3529, 0.7707], ["O", 0.435, 0.1844, 0.8451], ["O", 0.0049, 0.0149, 0.9608], ["Zn", 0.7712, 0.0598, 0.829], ["Dy", 0.2927, 0.9026, 0.7362], ["Zn", 0.3114, 0.9882, 0.6525], ["Dy", 0.8974, 0.1771, 0.7686], ["Zn", 0.7013, 0.7189, 0.84], ["O", 0.829, 0.1596, 0.6308], ["Dy", 0.141, 0.1892, 0.9341], ["O", 0.7725, 0.4175, 0.8504], ["O", 0.9273, 0.2238, 0.8508], ["Zn", 0.4915, 0.8411, 0.9477], ["Zn", 0.4931, 0.3282, 0.6479], ["Zn", 0.5345, 0.8292, 0.7828], ["Zn", 0.46, 0.71, 0.7225], ["Dy", 0.6224, 0.9244, 0.8875], ["O", 0.8753, 0.7419, 0.8638], ["O", 0.3418, 0.6694, 0.9615], ["O", 0.9008, 0.488, 0.9037], ["O", 0.1996, 0.3544, 0.9616], ["Dy", 0.627, 0.0306, 0.7217], ["O", 0.9641, 0.5836, 0.6752], ["O", 0.6623, 0.8412, 0.9616], ["O", 0.3263, 0.5324, 0.7362], ["Dy", 0.1003, 0.0487, 0.7129], ["O", 0.3356, 0.1628, 0.6328], ["O", 0.745, 0.8999, 0.8516], ["Zn", 0.7932, 0.8442, 0.7242]]}, "definitions": "The barrier for holes is the channel's valence edge less the insulator's, and that for electrons is the insulator's conduction edge less the channel's. By our own rule, the glass's valence edge passes over one filled level for every 20 anions, which in oxides usually puts it 0.2 to 0.7 eV under the highest, and with nitrogen can put it further. Its conduction edge passes over up to as many empty levels that are spread over fewer than ten atoms.", "run_times": ["r²SCAN and HSE06 on the channel's crystal in our DFT code (4 atoms): 11 s on 16 vCPUs (Intel Xeon).", "melt, quench and vibrations of the glass with PET-MAD, 6 runs (117 atoms): 1,708 to 1,811 s each on 4 vCPUs (AMD EPYC).", "r²SCAN relaxation of the glass in our DFT code, 6 runs (117 atoms): 115 to 1,409 s each on 16 vCPUs (AMD EPYC).", "levels of the glass in our DFT code, once with HSE06 and twice with dielectric-dependent PBE0, 6 runs (117 atoms): 348 to 911 s each on 16 vCPUs (AMD EPYC, Intel Xeon).", "melt and quench of the insulator on the channel with PET-MAD, 10 runs (294 atoms): 773 to 1,813 s each on 16 vCPUs (AMD EPYC, Intel Xeon).", "r²SCAN relaxation of the stack in our DFT code, 10 runs (384 atoms): 349 to 918 s each on 16 vCPUs (AMD EPYC)."]}